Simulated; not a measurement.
{"material": "amorphous Mg₁O₀.₆₁N₀.₂₆ on GaN", "family": "amorphous insulators on GaN and silicon carbide", "design": {"channel": "GaN", "host": "Mg", "guest": null, "share": 0.1, "nitrogen": 0.3}, "what": "one periodic stack of amorphous Mg₁O₀.₆₁N₀.₂₆ and GaN(0001), with two interfaces", "formula": "Ga120Mg78H18N142O54", "method": "Quenched from the melt with the learned potential PET-MAD, and partly relaxed in r²SCAN with the channel's inner planes held. The barriers use this stack's line-up, HSE06 edges for the channel, and dielectric-dependent PBE0 edges for the vibrating glass. The channel is two mirrored halves, whose backs are capped with hydrogen and face each other across a gap.", "check_against_measurements": {"summary": "Barriers for holes were compared with 18 photoemission values from three groups, mostly of simple oxides on GaN. A change of insulator within one group's values was 0.63 eV off, against 1.03 eV for predicting no change, but among the metal oxides alone it was hardly better than predicting no change. Barriers for electrons failed the same check (1.6 eV off, no better than no change), and oxynitrides, the interface's own dipole and the other properties are unchecked.", "properties": {"barrier for holes": {"bar": "missed, with an error in a change of 0.63 eV, where 0.5 was allowed and predicting no change gives 1.03", "least_change_taken_as_resolved": "0.65 eV"}}, "failed": {"barrier for electrons": "an error in a change of 1.63 eV, against a bar of 0.50 and 1.60 for predicting no change"}}, "known_limit": "Against 12 measured cases on GaN and SiC, ten of this method's conduction edges were within about 0.8 eV, as often high as low. MgO's was about 3 eV too low, and that of an oxide of Al and Ti 1.5 eV too high. So a change in the barrier for electrons between insulators was no better than predicting none.", "caveats": ["By our own rule, a cell is partly crystallised if its cations' strongest Bragg peak is over half a perfect crystal's. Glassy ones have 0.15 to 0.4 of it, and some lie between.", "The hybrid's gaps of these glasses can miss those of real films by about 2 eV either way. Silica's is 9.9 eV against a measured 8.9 (Afanas'ev and Stesmans, 2000), and MgO's barriers on GaN are 2.3 eV for holes and 0.1 for electrons, against a measured 1.2 and 2.8 (Supardan and colleagues, 2019)."], "why_null": "On GaN, this method put the conduction edge about 3 eV too low for MgO, and 1.5 eV too high for an oxide of Al and Ti, so it gives no barrier for electrons for insulators like those.", "against_photoemission": "This very pair wasn't compared. In the check's MgO on GaN, the insulator's conduction edge over the channel's valence edge is 2.91 eV below one group's measured value, and the barrier for holes is 1.12 eV above one group's measured value. Nitrogen moves the valence edge, and this design may miss by another amount.", "quench_ps": 13.8, "partly_crystallised": false, "strongest_bragg_peak_of_the_cations": 0.396, "barriers_ev": {"electrons": null, "holes": 0.234}, "r2scan_gap_at_one_k_point_ev": 1.513, "largest_force_left_ev_angstrom": 0.036, "structure_from_learned_potential": {"lattice_angstrom": [[9.567, 5.524, 0.0], [-9.567, 5.524, 0.0], [0.0, 0.0, 48.985]], "sites_fractional": [["Ga", 0.9997, 0.5016, 0.5722], ["Ga", 0.1691, 0.8286, 0.5732], ["Ga", 0.0024, 0.0025, 0.572], ["Ga", 0.1689, 0.3322, 0.5739], ["Ga", 0.3334, 0.6623, 0.5738], ["Ga", 0.3325, 0.1663, 0.5736], ["Ga", 0.5005, 0.5026, 0.572], ["Ga", 0.665, 0.8358, 0.5752], ["Ga", 0.4862, 0.9861, 0.572], ["Ga", 0.6629, 0.3386, 0.5762], ["Ga", 0.8356, 0.6695, 0.5724], ["Ga", 0.8364, 0.167, 0.5641], ["N", 0.1661, 0.6642, 0.5589], ["N", 0.3296, 0.9993, 0.5595], ["N", 0.1678, 0.1674, 0.5596], ["N", 0.3314, 0.4951, 0.5591], ["N", 0.5001, 0.8309, 0.5588], ["N", 0.4988, 0.3324, 0.5599], ["N", 0.6692, 0.6707, 0.56], ["N", 0.8346, 0.999, 0.5588], ["N", 0.6641, 0.1637, 0.5622], ["N", 0.8303, 0.4991, 0.56], ["N", 0.0034, 0.8351, 0.5601], ["N", 0.0032, 0.3352, 0.5594], ["Ga", 0.1675, 0.667, 0.5197], ["Ga", 0.3321, 1.0, 0.5197], ["Ga", 0.1674, 0.1674, 0.5199], ["Ga", 0.3334, 0.4999, 0.5198], ["Ga", 0.5, 0.8322, 0.5198], ["Ga", 0.4998, 0.3334, 0.5202], ["Ga", 0.6669, 0.6672, 0.5201], ["Ga", 0.8328, 0.9968, 0.5187], ["Ga", 0.6637, 0.1667, 0.5196], ["Ga", 0.8325, 0.4998, 0.5201], ["Ga", 0.0008, 0.833, 0.52], ["Ga", 0.0036, 0.3364, 0.5188], ["N", 0.0, 0.5, 0.5067], ["N", 0.1667, 0.8333, 0.5067], ["N", 0.0, 0.0, 0.5067], ["N", 0.1667, 0.3333, 0.5067], ["N", 0.3333, 0.6667, 0.5067], ["N", 0.3333, 0.1667, 0.5067], ["N", 0.5, 0.5, 0.5067], ["N", 0.6667, 0.8333, 0.5067], ["N", 0.5, 0.0, 0.5067], ["N", 0.6667, 0.3333, 0.5067], ["N", 0.8333, 0.6667, 0.5067], ["N", 0.8333, 0.1667, 0.5067], ["Ga", 0.0, 0.5, 0.4667], ["Ga", 0.1667, 0.8333, 0.4667], ["Ga", 0.0, 0.0, 0.4667], ["Ga", 0.1667, 0.3333, 0.4667], ["Ga", 0.3333, 0.6667, 0.4667], ["Ga", 0.3333, 0.1667, 0.4667], ["Ga", 0.5, 0.5, 0.4667], ["Ga", 0.6667, 0.8333, 0.4667], ["Ga", 0.5, 0.0, 0.4667], ["Ga", 0.6667, 0.3333, 0.4667], ["Ga", 0.8333, 0.6667, 0.4667], ["Ga", 0.8333, 0.1667, 0.4667], ["N", 0.1667, 0.6667, 0.4537], ["N", 0.3333, 1.0, 0.4537], ["N", 0.1667, 0.1667, 0.4537], ["N", 0.3333, 0.5, 0.4537], ["N", 0.5, 0.8333, 0.4537], ["N", 0.5, 0.3333, 0.4537], ["N", 0.6667, 0.6667, 0.4537], ["N", 0.8333, 1.0, 0.4537], ["N", 0.6667, 0.1667, 0.4537], ["N", 0.8333, 0.5, 0.4537], ["N", 0.0, 0.8333, 0.4537], ["N", 1.0, 0.3333, 0.4537], ["Ga", 0.1667, 0.6667, 0.4137], ["Ga", 0.3333, 1.0, 0.4137], ["Ga", 0.1667, 0.1667, 0.4137], ["Ga", 0.3333, 0.5, 0.4137], ["Ga", 0.5, 0.8333, 0.4137], ["Ga", 0.5, 0.3333, 0.4137], ["Ga", 0.6667, 0.6667, 0.4137], ["Ga", 0.8333, 1.0, 0.4137], ["Ga", 0.6667, 0.1667, 0.4137], ["Ga", 0.8333, 0.5, 0.4137], ["Ga", 0.0, 0.8333, 0.4137], ["Ga", 1.0, 0.3333, 0.4137], ["N", 0.0, 0.5, 0.4007], ["N", 0.1667, 0.8333, 0.4007], ["N", 0.0, 0.0, 0.4007], ["N", 0.1667, 0.3333, 0.4007], ["N", 0.3333, 0.6667, 0.4007], ["N", 0.3333, 0.1667, 0.4007], ["N", 0.5, 0.5, 0.4007], ["N", 0.6667, 0.8333, 0.4007], ["N", 0.5, 0.0, 0.4007], ["N", 0.6667, 0.3333, 0.4007], ["N", 0.8333, 0.6667, 0.4007], ["N", 0.8333, 0.1667, 0.4007], ["Ga", 0.0, 0.5, 0.3607], ["Ga", 0.1667, 0.8333, 0.3607], ["Ga", 0.0, 0.0, 0.3607], ["Ga", 0.1667, 0.3333, 0.3607], ["Ga", 0.3333, 0.6667, 0.3607], ["Ga", 0.3333, 0.1667, 0.3607], ["Ga", 0.5, 0.5, 0.3607], ["Ga", 0.6667, 0.8333, 0.3607], ["Ga", 0.5, 0.0, 0.3607], ["Ga", 0.6667, 0.3333, 0.3607], ["Ga", 0.8333, 0.6667, 0.3607], ["Ga", 0.8333, 0.1667, 0.3607], ["N", 0.1667, 0.6667, 0.3476], ["N", 0.3333, 1.0, 0.3476], ["N", 0.1667, 0.1667, 0.3476], ["N", 0.3333, 0.5, 0.3476], ["N", 0.5, 0.8333, 0.3476], ["N", 0.5, 0.3333, 0.3476], ["N", 0.6667, 0.6667, 0.3476], ["N", 0.8333, 1.0, 0.3476], ["N", 0.6667, 0.1667, 0.3476], ["N", 0.8333, 0.5, 0.3476], ["N", 0.0, 0.8333, 0.3476], ["N", 1.0, 0.3333, 0.3476], ["H", 0.3333, 1.0, 0.3268], ["H", 0.1667, 0.1667, 0.3268], ["H", 0.3333, 0.5, 0.3268], ["H", 0.5, 0.8333, 0.3268], ["H", 0.6667, 0.6667, 0.3268], ["H", 0.6667, 0.1667, 0.3268], ["H", 0.8333, 0.5, 0.3268], ["H", 0.0, 0.8333, 0.3268], ["H", 1.0, 0.3333, 0.3268], ["Ga", 0.0028, 0.5064, 0.0002], ["Ga", 0.1669, 0.8419, 0.9995], ["Ga", 0.0054, 0.006, 0.0004], ["Ga", 0.1726, 0.3372, 0.9969], ["Ga", 0.332, 0.6677, 0.9996], ["Ga", 0.3397, 0.1732, 0.0012], ["Ga", 0.5034, 0.5106, 0.0026], ["Ga", 0.6704, 0.8403, 0.0009], ["Ga", 0.5, 0.002, 0.9995], ["Ga", 0.6731, 0.3421, 0.9991], ["Ga", 0.8334, 0.6742, 0.9977], ["Ga", 0.8307, 0.1686, 0.9958], ["N", 0.1687, 0.6741, 0.0125], ["N", 0.3357, 0.0039, 0.0131], ["N", 0.1721, 0.1728, 0.0132], ["N", 0.332, 0.5033, 0.0135], ["N", 0.4994, 0.8356, 0.0127], ["N", 0.5063, 0.3414, 0.0131], ["N", 0.6704, 0.6752, 0.0143], ["N", 0.8373, 0.0079, 0.0125], ["N", 0.6667, 0.1708, 0.0118], ["N", 0.8365, 0.5069, 0.0127], ["N", 0.0012, 0.8377, 0.0133], ["N", 0.0008, 0.3358, 0.0112], ["Ga", 0.167, 0.6678, 0.0527], ["Ga", 0.3336, 0.0, 0.0529], ["Ga", 0.1673, 0.168, 0.0528], ["Ga", 0.3322, 0.5, 0.053], ["Ga", 0.4997, 0.8333, 0.0528], ["Ga", 0.5013, 0.3341, 0.0531], ["Ga", 0.6681, 0.6683, 0.0533], ["Ga", 0.8342, 0.0018, 0.0525], ["Ga", 0.6674, 0.1674, 0.0521], ["Ga", 0.8339, 0.5013, 0.0525], ["Ga", 0.9999, 0.8333, 0.0527], ["Ga", 0.0001, 0.333, 0.0515], ["N", 0.0, 0.5, 0.0661], ["N", 0.1667, 0.8333, 0.0661], ["N", 0.0, 0.0, 0.0661], ["N", 0.1667, 0.3333, 0.0661], ["N", 0.3333, 0.6667, 0.0661], ["N", 0.3333, 0.1667, 0.0661], ["N", 0.5, 0.5, 0.0661], ["N", 0.6667, 0.8333, 0.0661], ["N", 0.5, 0.0, 0.0661], ["N", 0.6667, 0.3333, 0.0661], ["N", 0.8333, 0.6667, 0.0661], ["N", 0.8333, 0.1667, 0.0661], ["Ga", 0.0, 0.5, 0.106], ["Ga", 0.1667, 0.8333, 0.106], ["Ga", 0.0, 0.0, 0.106], ["Ga", 0.1667, 0.3333, 0.106], ["Ga", 0.3333, 0.6667, 0.106], ["Ga", 0.3333, 0.1667, 0.106], ["Ga", 0.5, 0.5, 0.106], ["Ga", 0.6667, 0.8333, 0.106], ["Ga", 0.5, 0.0, 0.106], ["Ga", 0.6667, 0.3333, 0.106], ["Ga", 0.8333, 0.6667, 0.106], ["Ga", 0.8333, 0.1667, 0.106], ["N", 0.1667, 0.6667, 0.1191], ["N", 0.3333, 1.0, 0.1191], ["N", 0.1667, 0.1667, 0.1191], ["N", 0.3333, 0.5, 0.1191], ["N", 0.5, 0.8333, 0.1191], ["N", 0.5, 0.3333, 0.1191], ["N", 0.6667, 0.6667, 0.1191], ["N", 0.8333, 1.0, 0.1191], ["N", 0.6667, 0.1667, 0.1191], ["N", 0.8333, 0.5, 0.1191], ["N", 0.0, 0.8333, 0.1191], ["N", 1.0, 0.3333, 0.1191], ["Ga", 0.1667, 0.6667, 0.1591], ["Ga", 0.3333, 1.0, 0.1591], ["Ga", 0.1667, 0.1667, 0.1591], ["Ga", 0.3333, 0.5, 0.1591], ["Ga", 0.5, 0.8333, 0.1591], ["Ga", 0.5, 0.3333, 0.1591], ["Ga", 0.6667, 0.6667, 0.1591], ["Ga", 0.8333, 1.0, 0.1591], ["Ga", 0.6667, 0.1667, 0.1591], ["Ga", 0.8333, 0.5, 0.1591], ["Ga", 0.0, 0.8333, 0.1591], ["Ga", 1.0, 0.3333, 0.1591], ["N", 0.0, 0.5, 0.1721], ["N", 0.1667, 0.8333, 0.1721], ["N", 0.0, 0.0, 0.1721], ["N", 0.1667, 0.3333, 0.1721], ["N", 0.3333, 0.6667, 0.1721], ["N", 0.3333, 0.1667, 0.1721], ["N", 0.5, 0.5, 0.1721], ["N", 0.6667, 0.8333, 0.1721], ["N", 0.5, 0.0, 0.1721], ["N", 0.6667, 0.3333, 0.1721], ["N", 0.8333, 0.6667, 0.1721], ["N", 0.8333, 0.1667, 0.1721], ["Ga", 0.0, 0.5, 0.2121], ["Ga", 0.1667, 0.8333, 0.2121], ["Ga", 0.0, 0.0, 0.2121], ["Ga", 0.1667, 0.3333, 0.2121], ["Ga", 0.3333, 0.6667, 0.2121], ["Ga", 0.3333, 0.1667, 0.2121], ["Ga", 0.5, 0.5, 0.2121], ["Ga", 0.6667, 0.8333, 0.2121], ["Ga", 0.5, 0.0, 0.2121], ["Ga", 0.6667, 0.3333, 0.2121], ["Ga", 0.8333, 0.6667, 0.2121], ["Ga", 0.8333, 0.1667, 0.2121], ["N", 0.1667, 0.6667, 0.2251], ["N", 0.3333, 1.0, 0.2251], ["N", 0.1667, 0.1667, 0.2251], ["N", 0.3333, 0.5, 0.2251], ["N", 0.5, 0.8333, 0.2251], ["N", 0.5, 0.3333, 0.2251], ["N", 0.6667, 0.6667, 0.2251], ["N", 0.8333, 1.0, 0.2251], ["N", 0.6667, 0.1667, 0.2251], ["N", 0.8333, 0.5, 0.2251], ["N", 0.0, 0.8333, 0.2251], ["N", 1.0, 0.3333, 0.2251], ["H", 0.3333, 1.0, 0.246], ["H", 0.1667, 0.1667, 0.246], ["H", 0.3333, 0.5, 0.246], ["H", 0.5, 0.8333, 0.246], ["H", 0.6667, 0.6667, 0.246], ["H", 0.6667, 0.1667, 0.246], ["H", 0.8333, 0.5, 0.246], ["H", 0.0, 0.8333, 0.246], ["H", 1.0, 0.3333, 0.246], ["Mg", 0.0485, 0.0376, 0.8898], ["Mg", 0.2503, 0.9396, 0.8902], ["O", 0.3826, 0.3901, 0.6582], ["O", 0.4829, 0.0618, 0.8017], ["N", 0.8266, 0.6797, 0.96], ["O", 0.5256, 0.7194, 0.9149], ["N", 0.8219, 0.4731, 0.6672], ["Mg", 0.4118, 0.7697, 0.8855], ["O", 0.4744, 0.8038, 0.6663], ["Mg", 0.3311, 0.493, 0.6279], ["Mg", 0.2062, 0.3657, 0.6795], ["O", 0.9016, 0.5985, 0.7885], ["Mg", 0.1661, 0.8044, 0.8441], ["O", 0.8863, 0.9148, 0.9134], ["O", 0.7037, 0.6811, 0.6638], ["Mg", 0.704, 0.4447, 0.7956], ["Mg", 0.1187, 0.6258, 0.8899], ["N", 0.8754, 0.6004, 0.7234], ["O", 0.8431, 0.1644, 0.8073], ["Mg", 0.3044, 0.6535, 0.6875], ["Mg", 0.667, 0.1453, 0.6125], ["Mg", 0.4927, 0.827, 0.6263], ["O", 0.8472, 0.8971, 0.8161], ["O", 0.5094, 0.5088, 0.6098], ["O", 0.326, 0.666, 0.9609], ["Mg", 0.1027, 0.0295, 0.686], ["Mg", 0.1179, 0.3798, 0.8564], ["Mg", 0.5031, 0.9674, 0.6896], ["O", 0.9695, 0.9231, 0.7158], ["Mg", 0.9769, 0.782, 0.7437], ["O", 0.4515, 0.6233, 0.7608], ["Mg", 0.6562, 0.7708, 0.8402], ["Mg", 0.2581, 0.6059, 0.745], ["Mg", 0.4542, 0.1576, 0.8349], ["N", 0.6824, 0.651, 0.8707], ["Mg", 0.6183, 0.4701, 0.8474], ["O", 0.0004, 0.0092, 0.61], ["O", 0.7074, 0.3175, 0.7671], ["Mg", 0.8282, 0.7245, 0.7976], ["O", 0.7925, 0.7724, 0.7613], ["Mg", 0.4951, 0.8258, 0.9466], ["O", 0.1505, 0.976, 0.6524], ["Mg", 0.4437, 0.5019, 0.7932], ["Mg", 0.3098, 0.9506, 0.7302], ["N", 0.8179, 0.1809, 0.6405], ["Mg", 0.6494, 0.1724, 0.9451], ["O", 0.431, 0.3028, 0.8585], ["Mg", 0.9001, 0.7022, 0.8813], ["N", 0.553, 0.4045, 0.7154], ["O", 0.2222, 0.0747, 0.9121], ["N", 0.6538, 0.941, 0.8656], ["O", 0.481, 0.9886, 0.6102], ["O", 0.1587, 0.3202, 0.612], ["O", 0.669, 0.8502, 0.9627], ["Mg", 0.2567, 0.2531, 0.8413], ["Mg", 0.5408, 0.5168, 0.6829], ["O", 0.23, 0.0928, 0.8156], ["O", 0.4297, 0.4011, 0.9164], ["N", 0.1534, 0.5086, 0.6603], ["Mg", 0.8669, 0.0354, 0.7831], ["Mg", 0.9891, 0.4695, 0.6858], ["O", 0.1676, 0.9278, 0.7588], ["Mg", 0.4517, 0.8965, 0.8248], ["N", 0.1784, 0.337, 0.9582], ["Mg", 0.7085, 0.8307, 0.8931], ["O", 0.0008, 0.6241, 0.8594], ["O", 0.8501, 0.6796, 0.6111], ["N", 0.0529, 0.1661, 0.8569], ["Mg", 0.0773, 0.6034, 0.7961], ["Mg", 0.509, 0.3629, 0.9498], ["Mg", 0.1693, 0.6937, 0.9454], ["O", 0.4147, 0.3361, 0.7693], ["Mg", 0.0048, 0.3388, 0.9528], ["O", 0.0172, 0.012, 0.9625], ["O", 0.3582, 0.181, 0.9631], ["Mg", 0.4846, 0.3373, 0.6271], ["Mg", 0.8348, 0.5043, 0.626], ["Mg", 0.1697, 0.6454, 0.627], ["O", 0.5218, 0.1473, 0.912], ["Mg", 0.8897, 0.4545, 0.8391], ["O", 0.1734, 0.8226, 0.6114], ["Mg", 0.4744, 0.5481, 0.8892], ["N", 0.6571, 0.3248, 0.6145], ["N", 0.2454, 0.4589, 0.7164], ["Mg", 0.1203, 0.0647, 0.7405], ["Mg", 0.1896, 0.1699, 0.947], ["Mg", 0.276, 0.9512, 0.793], ["O", 0.0738, 0.4785, 0.7654], ["N", 0.2441, 0.7669, 0.8104], ["O", 0.3256, 0.1659, 0.6118], ["Mg", 0.8497, 0.6545, 0.6837], ["Mg", 0.848, 0.0038, 0.9471], ["Mg", 0.7058, 0.1253, 0.7326], ["Mg", 0.0556, 0.3254, 0.7363], ["N", 0.8228, 0.168, 0.9564], ["N", 0.2734, 0.5683, 0.8712], ["Mg", 0.7444, 0.4047, 0.7068], ["Mg", 0.6848, 0.1957, 0.8009], ["O", 0.5178, 0.1115, 0.7242], ["O", 0.9946, 0.4964, 0.6097], ["Mg", 0.9928, 0.8397, 0.9431], ["Mg", 0.7926, 0.8994, 0.7287], ["Mg", 0.6107, 0.7752, 0.7816], ["Mg", 0.3934, 0.4356, 0.7361], ["O", 0.6353, 0.5731, 0.8076], ["Mg", 0.3324, 0.0102, 0.6326], ["O", 0.0111, 0.5146, 0.9613], ["Mg", 0.3471, 0.5038, 0.9444], ["O", 0.5004, 0.7395, 0.8158], ["O", 0.5074, 0.5239, 0.9651], ["Mg", 0.2895, 0.6122, 0.828], ["O", 0.1719, 0.8573, 0.961], ["O", 0.6257, 0.7169, 0.7134], ["O", 0.4947, 0.1209, 0.6651], ["N", 0.0565, 0.1764, 0.765], ["O", 0.6772, 0.3532, 0.9598], ["O", 0.9868, 0.6546, 0.9148], ["N", 0.6782, 0.8546, 0.613], ["O", 0.0681, 0.8937, 0.8659], ["Mg", 0.8957, 0.4695, 0.752], ["Mg", 0.6954, 0.2713, 0.6552], ["Mg", 0.3447, 0.0174, 0.9438], ["Mg", 0.8457, 0.0251, 0.6257], ["O", 0.4932, 0.994, 0.9609], ["O", 0.2615, 0.3872, 0.8126], ["Mg", 0.5654, 0.0603, 0.8797], ["Mg", 0.8737, 0.1608, 0.6817], ["O", 0.0589, 0.17, 0.6695], ["Mg", 0.0403, 0.9936, 0.8344], ["O", 0.688, 0.9502, 0.7571], ["Mg", 0.5187, 0.7894, 0.7333], ["Mg", 0.4405, 0.2031, 0.6959], ["Mg", 0.0241, 0.854, 0.6238], ["Mg", 0.0445, 0.3231, 0.7957], ["Mg", 0.8556, 0.5315, 0.9454], ["O", 0.0545, 0.4527, 0.8247], ["Mg", 0.2332, 0.2241, 0.787], ["Mg", 0.6607, 0.6845, 0.9477], ["O", 0.7109, 0.9935, 0.7], ["Mg", 0.1594, 0.1553, 0.6325], ["N", 0.3472, 0.7923, 0.72], ["Mg", 0.5268, 0.2672, 0.7491], ["N", 0.3801, 0.9641, 0.8591], ["O", 0.2589, 0.0946, 0.712], ["O", 0.2802, 0.796, 0.9107], ["Mg", 0.6476, 0.8146, 0.6783], ["Mg", 0.6784, 0.6793, 0.6241], ["N", 0.8753, 0.3029, 0.7142], ["Mg", 0.6945, 0.6065, 0.7343], ["Mg", 0.4116, 0.2383, 0.897], ["Mg", 0.8385, 0.0783, 0.8439], ["Mg", 0.0157, 0.3546, 0.632], ["N", 0.3365, 0.6576, 0.6106], ["N", 0.6843, 0.3366, 0.8306]]}, "structure_after_r2scan": {"lattice_angstrom": [[9.567, 5.524, 0.0], [-9.567, 5.524, 0.0], [0.0, 0.0, 48.985]], "sites_fractional": [["Ga", 0.9984, 0.499, 0.5726], ["Ga", 0.1682, 0.8254, 0.5734], ["Ga", 0.0013, 0.9997, 0.5722], ["Ga", 0.1676, 0.3295, 0.5742], ["Ga", 0.3322, 0.6591, 0.5743], ["Ga", 0.3312, 0.1634, 0.5736], ["Ga", 0.4992, 0.4998, 0.5723], ["Ga", 0.664, 0.8325, 0.5756], ["Ga", 0.4848, 0.9826, 0.5722], ["Ga", 0.6612, 0.3351, 0.5763], ["Ga", 0.8343, 0.6662, 0.5729], ["Ga", 0.8359, 0.1648, 0.5644], ["N", 0.1651, 0.6616, 0.5591], ["N", 0.3286, 0.9967, 0.5596], ["N", 0.1664, 0.1648, 0.5597], ["N", 0.3305, 0.4925, 0.5593], ["N", 0.4989, 0.8279, 0.5591], ["N", 0.4975, 0.33, 0.56], ["N", 0.6682, 0.6674, 0.5602], ["N", 0.8336, 0.9964, 0.5591], ["N", 0.663, 0.1608, 0.5622], ["N", 0.8295, 0.4965, 0.5602], ["N", 0.0022, 0.8322, 0.5604], ["N", 0.0026, 0.3333, 0.5596], ["Ga", 0.1675, 0.6667, 0.5199], ["Ga", 0.3319, 0.9996, 0.5199], ["Ga", 0.1674, 0.1673, 0.5201], ["Ga", 0.3332, 0.4996, 0.5201], ["Ga", 0.4998, 0.8318, 0.52], ["Ga", 0.4995, 0.3332, 0.5203], ["Ga", 0.6668, 0.6669, 0.5203], ["Ga", 0.8328, 0.9964, 0.5189], ["Ga", 0.6636, 0.1663, 0.5198], ["Ga", 0.8325, 0.4997, 0.5203], ["Ga", 0.0007, 0.8327, 0.5202], ["Ga", 0.0036, 0.3363, 0.5191], ["N", 0.0, 0.5, 0.5067], ["N", 0.1667, 0.8333, 0.5067], ["N", 0.0, 0.0, 0.5067], ["N", 0.1667, 0.3333, 0.5067], ["N", 0.3333, 0.6667, 0.5067], ["N", 0.3333, 0.1667, 0.5067], ["N", 0.5, 0.5, 0.5067], ["N", 0.6667, 0.8333, 0.5067], ["N", 0.5, 0.0, 0.5067], ["N", 0.6667, 0.3333, 0.5067], ["N", 0.8333, 0.6667, 0.5067], ["N", 0.8333, 0.1667, 0.5067], ["Ga", 0.0, 0.5, 0.4667], ["Ga", 0.1667, 0.8333, 0.4667], ["Ga", 0.0, 0.0, 0.4667], ["Ga", 0.1667, 0.3333, 0.4667], ["Ga", 0.3333, 0.6667, 0.4667], ["Ga", 0.3333, 0.1667, 0.4667], ["Ga", 0.5, 0.5, 0.4667], ["Ga", 0.6667, 0.8333, 0.4667], ["Ga", 0.5, 0.0, 0.4667], ["Ga", 0.6667, 0.3333, 0.4667], ["Ga", 0.8333, 0.6667, 0.4667], ["Ga", 0.8333, 0.1667, 0.4667], ["N", 0.1667, 0.6667, 0.4537], ["N", 0.3333, 1.0, 0.4537], ["N", 0.1667, 0.1667, 0.4537], ["N", 0.3333, 0.5, 0.4537], ["N", 0.5, 0.8333, 0.4537], ["N", 0.5, 0.3333, 0.4537], ["N", 0.6667, 0.6667, 0.4537], ["N", 0.8333, 1.0, 0.4537], ["N", 0.6667, 0.1667, 0.4537], ["N", 0.8333, 0.5, 0.4537], ["N", 0.0, 0.8333, 0.4537], ["N", 1.0, 0.3333, 0.4537], ["Ga", 0.1667, 0.6667, 0.4137], ["Ga", 0.3333, 1.0, 0.4137], ["Ga", 0.1667, 0.1667, 0.4137], ["Ga", 0.3333, 0.5, 0.4137], ["Ga", 0.5, 0.8333, 0.4137], ["Ga", 0.5, 0.3333, 0.4137], ["Ga", 0.6667, 0.6667, 0.4137], ["Ga", 0.8333, 1.0, 0.4137], ["Ga", 0.6667, 0.1667, 0.4137], ["Ga", 0.8333, 0.5, 0.4137], ["Ga", 0.0, 0.8333, 0.4137], ["Ga", 1.0, 0.3333, 0.4137], ["N", 0.0, 0.5, 0.4007], ["N", 0.1667, 0.8333, 0.4007], ["N", 0.0, 0.0, 0.4007], ["N", 0.1667, 0.3333, 0.4007], ["N", 0.3333, 0.6667, 0.4007], ["N", 0.3333, 0.1667, 0.4007], ["N", 0.5, 0.5, 0.4007], ["N", 0.6667, 0.8333, 0.4007], ["N", 0.5, 0.0, 0.4007], ["N", 0.6667, 0.3333, 0.4007], ["N", 0.8333, 0.6667, 0.4007], ["N", 0.8333, 0.1667, 0.4007], ["Ga", 0.0, 0.5, 0.3607], ["Ga", 0.1667, 0.8333, 0.3607], ["Ga", 0.0, 0.0, 0.3607], ["Ga", 0.1667, 0.3333, 0.3607], ["Ga", 0.3333, 0.6667, 0.3607], ["Ga", 0.3333, 0.1667, 0.3607], ["Ga", 0.5, 0.5, 0.3607], ["Ga", 0.6667, 0.8333, 0.3607], ["Ga", 0.5, 0.0, 0.3607], ["Ga", 0.6667, 0.3333, 0.3607], ["Ga", 0.8333, 0.6667, 0.3607], ["Ga", 0.8333, 0.1667, 0.3607], ["N", 0.1667, 0.6667, 0.3476], ["N", 0.3333, 1.0, 0.3476], ["N", 0.1667, 0.1667, 0.3476], ["N", 0.3333, 0.5, 0.3476], ["N", 0.5, 0.8333, 0.3476], ["N", 0.5, 0.3333, 0.3476], ["N", 0.6667, 0.6667, 0.3476], ["N", 0.8333, 1.0, 0.3476], ["N", 0.6667, 0.1667, 0.3476], ["N", 0.8333, 0.5, 0.3476], ["N", 0.0, 0.8333, 0.3476], ["N", 1.0, 0.3333, 0.3476], ["H", 0.3333, 1.0, 0.3268], ["H", 0.1667, 0.1667, 0.3268], ["H", 0.3333, 0.5, 0.3268], ["H", 0.5, 0.8333, 0.3268], ["H", 0.6667, 0.6667, 0.3268], ["H", 0.6667, 0.1667, 0.3268], ["H", 0.8333, 0.5, 0.3268], ["H", 0.0, 0.8333, 0.3268], ["H", 1.0, 0.3333, 0.3268], ["Ga", 0.0018, 0.504, 0.0008], ["Ga", 0.1656, 0.8392, 0.9997], ["Ga", 0.0045, 0.0043, 0.0008], ["Ga", 0.1709, 0.335, 0.9972], ["Ga", 0.3305, 0.6657, 1.0], ["Ga", 0.3381, 0.1706, 0.0014], ["Ga", 0.5019, 0.5083, 0.0029], ["Ga", 0.669, 0.8381, 0.0014], ["Ga", 0.4986, 0.9995, 0.9999], ["Ga", 0.6715, 0.3394, 0.9994], ["Ga", 0.832, 0.6715, 0.9982], ["Ga", 0.8293, 0.1664, 0.9962], ["N", 0.1676, 0.6724, 0.0127], ["N", 0.3344, 0.0018, 0.0132], ["N", 0.1714, 0.171, 0.0132], ["N", 0.3309, 0.5016, 0.0136], ["N", 0.4985, 0.8338, 0.0129], ["N", 0.505, 0.3392, 0.0131], ["N", 0.6691, 0.6731, 0.0144], ["N", 0.8364, 0.0059, 0.0127], ["N", 0.6654, 0.1686, 0.012], ["N", 0.8351, 0.5041, 0.0129], ["N", 0.0004, 0.8359, 0.0134], ["N", 0.9998, 0.3336, 0.0115], ["Ga", 0.1668, 0.6676, 0.0528], ["Ga", 0.3333, 0.9997, 0.053], ["Ga", 0.1671, 0.1679, 0.0529], ["Ga", 0.3318, 0.4996, 0.0531], ["Ga", 0.4996, 0.8331, 0.0529], ["Ga", 0.5012, 0.334, 0.0531], ["Ga", 0.668, 0.668, 0.0535], ["Ga", 0.8341, 0.0017, 0.0526], ["Ga", 0.6673, 0.1672, 0.0522], ["Ga", 0.8335, 0.5009, 0.0526], ["Ga", 0.9997, 0.8332, 0.0528], ["Ga", 0.9999, 0.3325, 0.0518], ["N", 0.0, 0.5, 0.0661], ["N", 0.1667, 0.8333, 0.0661], ["N", 0.0, 0.0, 0.0661], ["N", 0.1667, 0.3333, 0.0661], ["N", 0.3333, 0.6667, 0.0661], ["N", 0.3333, 0.1667, 0.0661], ["N", 0.5, 0.5, 0.0661], ["N", 0.6667, 0.8333, 0.0661], ["N", 0.5, 0.0, 0.0661], ["N", 0.6667, 0.3333, 0.0661], ["N", 0.8333, 0.6667, 0.0661], ["N", 0.8333, 0.1667, 0.0661], ["Ga", 0.0, 0.5, 0.106], ["Ga", 0.1667, 0.8333, 0.106], ["Ga", 0.0, 0.0, 0.106], ["Ga", 0.1667, 0.3333, 0.106], ["Ga", 0.3333, 0.6667, 0.106], ["Ga", 0.3333, 0.1667, 0.106], ["Ga", 0.5, 0.5, 0.106], ["Ga", 0.6667, 0.8333, 0.106], ["Ga", 0.5, 0.0, 0.106], ["Ga", 0.6667, 0.3333, 0.106], ["Ga", 0.8333, 0.6667, 0.106], ["Ga", 0.8333, 0.1667, 0.106], ["N", 0.1667, 0.6667, 0.1191], ["N", 0.3333, 1.0, 0.1191], ["N", 0.1667, 0.1667, 0.1191], ["N", 0.3333, 0.5, 0.1191], ["N", 0.5, 0.8333, 0.1191], ["N", 0.5, 0.3333, 0.1191], ["N", 0.6667, 0.6667, 0.1191], ["N", 0.8333, 1.0, 0.1191], ["N", 0.6667, 0.1667, 0.1191], ["N", 0.8333, 0.5, 0.1191], ["N", 0.0, 0.8333, 0.1191], ["N", 1.0, 0.3333, 0.1191], ["Ga", 0.1667, 0.6667, 0.1591], ["Ga", 0.3333, 1.0, 0.1591], ["Ga", 0.1667, 0.1667, 0.1591], ["Ga", 0.3333, 0.5, 0.1591], ["Ga", 0.5, 0.8333, 0.1591], ["Ga", 0.5, 0.3333, 0.1591], ["Ga", 0.6667, 0.6667, 0.1591], ["Ga", 0.8333, 1.0, 0.1591], ["Ga", 0.6667, 0.1667, 0.1591], ["Ga", 0.8333, 0.5, 0.1591], ["Ga", 0.0, 0.8333, 0.1591], ["Ga", 1.0, 0.3333, 0.1591], ["N", 0.0, 0.5, 0.1721], ["N", 0.1667, 0.8333, 0.1721], ["N", 0.0, 0.0, 0.1721], ["N", 0.1667, 0.3333, 0.1721], ["N", 0.3333, 0.6667, 0.1721], ["N", 0.3333, 0.1667, 0.1721], ["N", 0.5, 0.5, 0.1721], ["N", 0.6667, 0.8333, 0.1721], ["N", 0.5, 0.0, 0.1721], ["N", 0.6667, 0.3333, 0.1721], ["N", 0.8333, 0.6667, 0.1721], ["N", 0.8333, 0.1667, 0.1721], ["Ga", 0.0, 0.5, 0.2121], ["Ga", 0.1667, 0.8333, 0.2121], ["Ga", 0.0, 0.0, 0.2121], ["Ga", 0.1667, 0.3333, 0.2121], ["Ga", 0.3333, 0.6667, 0.2121], ["Ga", 0.3333, 0.1667, 0.2121], ["Ga", 0.5, 0.5, 0.2121], ["Ga", 0.6667, 0.8333, 0.2121], ["Ga", 0.5, 0.0, 0.2121], ["Ga", 0.6667, 0.3333, 0.2121], ["Ga", 0.8333, 0.6667, 0.2121], ["Ga", 0.8333, 0.1667, 0.2121], ["N", 0.1667, 0.6667, 0.2251], ["N", 0.3333, 1.0, 0.2251], ["N", 0.1667, 0.1667, 0.2251], ["N", 0.3333, 0.5, 0.2251], ["N", 0.5, 0.8333, 0.2251], ["N", 0.5, 0.3333, 0.2251], ["N", 0.6667, 0.6667, 0.2251], ["N", 0.8333, 1.0, 0.2251], ["N", 0.6667, 0.1667, 0.2251], ["N", 0.8333, 0.5, 0.2251], ["N", 0.0, 0.8333, 0.2251], ["N", 1.0, 0.3333, 0.2251], ["H", 0.3333, 1.0, 0.246], ["H", 0.1667, 0.1667, 0.246], ["H", 0.3333, 0.5, 0.246], ["H", 0.5, 0.8333, 0.246], ["H", 0.6667, 0.6667, 0.246], ["H", 0.6667, 0.1667, 0.246], ["H", 0.8333, 0.5, 0.246], ["H", 0.0, 0.8333, 0.246], ["H", 1.0, 0.3333, 0.246], ["Mg", 0.0418, 0.024, 0.8905], ["Mg", 0.2452, 0.927, 0.8903], ["O", 0.3739, 0.3771, 0.6583], ["O", 0.4737, 0.0472, 0.8012], ["N", 0.8251, 0.6752, 0.9605], ["O", 0.5203, 0.707, 0.9161], ["N", 0.812, 0.4598, 0.6681], ["Mg", 0.4066, 0.7602, 0.8857], ["O", 0.468, 0.79, 0.6669], ["Mg", 0.3271, 0.485, 0.6282], ["Mg", 0.1973, 0.3511, 0.6795], ["O", 0.8916, 0.5722, 0.799], ["Mg", 0.1591, 0.7905, 0.8441], ["O", 0.881, 0.9047, 0.9145], ["O", 0.6924, 0.6642, 0.6645], ["Mg", 0.6916, 0.4244, 0.7965], ["Mg", 0.1139, 0.6098, 0.8902], ["N", 0.863, 0.5757, 0.7251], ["O", 0.8345, 0.1452, 0.8078], ["Mg", 0.2972, 0.6395, 0.6879], ["Mg", 0.6663, 0.1399, 0.6121], ["Mg", 0.4895, 0.82, 0.6267], ["O", 0.8353, 0.8763, 0.8168], ["O", 0.5061, 0.5026, 0.6101], ["O", 0.3237, 0.6633, 0.9615], ["Mg", 0.095, 0.0138, 0.6858], ["Mg", 0.1097, 0.365, 0.8568], ["Mg", 0.4984, 0.9532, 0.6901], ["O", 0.9591, 0.8985, 0.7149], ["Mg", 0.9678, 0.7619, 0.7432], ["O", 0.4423, 0.5984, 0.7618], ["Mg", 0.649, 0.7599, 0.8417], ["Mg", 0.25, 0.5813, 0.7451], ["Mg", 0.4484, 0.141, 0.8354], ["N", 0.6753, 0.6357, 0.8713], ["Mg", 0.6074, 0.4503, 0.8488], ["O", 0.9985, 0.0038, 0.6102], ["O", 0.7001, 0.3009, 0.7679], ["Mg", 0.8227, 0.7045, 0.7997], ["O", 0.7914, 0.7505, 0.7624], ["Mg", 0.4927, 0.8213, 0.947], ["O", 0.1505, 0.9708, 0.6521], ["Mg", 0.4281, 0.4718, 0.7933], ["Mg", 0.301, 0.9284, 0.7306], ["N", 0.8134, 0.1729, 0.641], ["Mg", 0.6461, 0.1666, 0.9451], ["O", 0.4194, 0.2831, 0.8588], ["Mg", 0.895, 0.6847, 0.8818], ["N", 0.5419, 0.3833, 0.7161], ["O", 0.2176, 0.0637, 0.9126], ["N", 0.6506, 0.9287, 0.8671], ["O", 0.4796, 0.9832, 0.6104], ["O", 0.1545, 0.3135, 0.6123], ["O", 0.667, 0.8462, 0.9632], ["Mg", 0.2443, 0.2304, 0.8417], ["Mg", 0.5295, 0.5002, 0.6842], ["O", 0.2134, 0.0669, 0.8161], ["O", 0.424, 0.3896, 0.9167], ["N", 0.1448, 0.497, 0.6611], ["Mg", 0.8553, 0.0137, 0.784], ["Mg", 0.9792, 0.4556, 0.6865], ["O", 0.1564, 0.9046, 0.7587], ["Mg", 0.442, 0.8809, 0.8241], ["N", 0.1769, 0.3342, 0.9584], ["Mg", 0.7035, 0.8173, 0.8941], ["O", 0.9994, 0.612, 0.8599], ["O", 0.8471, 0.6739, 0.6117], ["N", 0.0428, 0.1493, 0.8576], ["Mg", 0.0731, 0.5854, 0.7955], ["Mg", 0.5059, 0.3589, 0.9502], ["Mg", 0.1641, 0.6871, 0.9454], ["O", 0.4007, 0.307, 0.7696], ["Mg", 0.003, 0.3357, 0.9529], ["O", 0.0166, 0.0101, 0.9629], ["O", 0.3554, 0.1764, 0.9633], ["Mg", 0.4809, 0.3313, 0.6271], ["Mg", 0.8297, 0.4971, 0.6268], ["Mg", 0.1656, 0.6374, 0.6276], ["O", 0.5156, 0.1347, 0.9121], ["Mg", 0.8866, 0.4579, 0.8356], ["O", 0.1713, 0.8162, 0.6114], ["Mg", 0.4646, 0.5364, 0.8897], ["N", 0.6531, 0.318, 0.6147], ["N", 0.2371, 0.4353, 0.717], ["Mg", 0.1099, 0.0415, 0.7404], ["Mg", 0.1885, 0.1673, 0.9468], ["Mg", 0.2654, 0.933, 0.793], ["O", 0.0647, 0.4568, 0.7654], ["N", 0.2373, 0.7506, 0.8104], ["O", 0.3235, 0.1606, 0.6117], ["Mg", 0.8379, 0.6396, 0.6853], ["Mg", 0.8459, 0.9995, 0.9477], ["Mg", 0.6975, 0.1017, 0.7329], ["Mg", 0.0489, 0.3015, 0.7365], ["N", 0.8209, 0.1641, 0.9567], ["N", 0.2704, 0.554, 0.8721], ["Mg", 0.7306, 0.3863, 0.7068], ["Mg", 0.6773, 0.1792, 0.802], ["O", 0.5095, 0.0896, 0.7246], ["O", 0.99, 0.4902, 0.6101], ["Mg", 0.99, 0.8372, 0.944], ["Mg", 0.7853, 0.8769, 0.7298], ["Mg", 0.604, 0.7448, 0.7838], ["Mg", 0.3818, 0.4075, 0.7365], ["O", 0.6222, 0.5556, 0.8061], ["Mg", 0.331, 0.004, 0.6325], ["O", 0.0089, 0.5099, 0.9622], ["Mg", 0.3461, 0.503, 0.9447], ["O", 0.4929, 0.726, 0.8173], ["O", 0.5047, 0.52, 0.9654], ["Mg", 0.2819, 0.5996, 0.829], ["O", 0.1692, 0.8521, 0.9612], ["O", 0.6182, 0.6966, 0.7146], ["O", 0.4901, 0.1078, 0.6657], ["N", 0.0436, 0.1514, 0.7648], ["O", 0.6734, 0.3474, 0.9601], ["O", 0.9807, 0.6362, 0.9152], ["N", 0.6761, 0.8489, 0.6136], ["O", 0.0602, 0.8791, 0.867], ["Mg", 0.8853, 0.4309, 0.7495], ["Mg", 0.688, 0.2594, 0.655], ["Mg", 0.3419, 0.0127, 0.944], ["Mg", 0.8443, 0.0189, 0.6263], ["O", 0.4907, 0.9894, 0.9614], ["O", 0.2478, 0.3586, 0.8123], ["Mg", 0.5613, 0.0497, 0.8795], ["Mg", 0.8655, 0.1468, 0.6821], ["O", 0.0495, 0.1546, 0.6699], ["Mg", 0.0256, 0.9735, 0.8355], ["O", 0.6787, 0.9242, 0.7582], ["Mg", 0.5108, 0.7687, 0.7352], ["Mg", 0.4309, 0.1837, 0.6965], ["Mg", 0.0227, 0.8485, 0.6238], ["Mg", 0.0362, 0.3033, 0.7965], ["Mg", 0.8526, 0.5249, 0.9461], ["O", 0.051, 0.4379, 0.8248], ["Mg", 0.2183, 0.1963, 0.7873], ["Mg", 0.6589, 0.6803, 0.9482], ["O", 0.7048, 0.977, 0.7008], ["Mg", 0.1582, 0.1487, 0.6327], ["N", 0.34, 0.7709, 0.7211], ["Mg", 0.518, 0.2429, 0.7501], ["N", 0.3745, 0.9478, 0.8591], ["O", 0.2494, 0.0726, 0.7122], ["O", 0.2733, 0.7829, 0.9107], ["Mg", 0.6387, 0.7973, 0.6797], ["Mg", 0.6744, 0.6723, 0.6247], ["N", 0.8673, 0.2857, 0.7153], ["Mg", 0.6829, 0.5834, 0.7362], ["Mg", 0.4065, 0.2269, 0.8976], ["Mg", 0.831, 0.0681, 0.8453], ["Mg", 0.0104, 0.3471, 0.6321], ["N", 0.3324, 0.6498, 0.6112], ["N", 0.6735, 0.3169, 0.8318]]}, "definitions": "The barrier for holes is the channel's valence edge less the insulator's, and that for electrons is the insulator's conduction edge less the channel's. By our own rule, the glass's valence edge passes over one filled level for every 20 anions, which in oxides usually puts it 0.2 to 0.7 eV under the highest, and with nitrogen can put it further. Its conduction edge passes over up to as many empty levels that are spread over fewer than ten atoms.", "run_times": ["r²SCAN and HSE06 on the channel's crystal (4 atoms): 11 s on 16 vCPUs (Intel Xeon).", "melt, quench and vibrations of the glass with PET-MAD, 6 runs (140 atoms): 3,152 to 3,461 s each on 4 vCPUs (AMD EPYC).", "r²SCAN relaxation of the glass in the DFT code, 6 runs (140 atoms): 93 to 361 s each on 16 vCPUs (AMD EPYC).", "levels of the glass in the DFT code, once with HSE06 and twice with dielectric-dependent PBE0, 6 runs (140 atoms): 344 to 725 s each on 16 vCPUs (AMD EPYC, Intel Xeon).", "melt and quench of the insulator on the channel with PET-MAD, 10 runs (322 atoms): 1,513 to 9,881 s each on 16 vCPUs (AMD EPYC).", "r²SCAN relaxation of the stack in the DFT code, 10 runs (412 atoms): 320 to 718 s each on 16 vCPUs (AMD EPYC, Intel Xeon)."]}